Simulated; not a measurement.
{"formula": "Ca5PdPt2", "space_group": "I4/mcm", "property": "electric field gradients and quadrupole couplings", "method": {"name": "r²SCAN", "program": "our DFT code", "known_error": "These runs use's own PAW data, which differ from the ground state's."}, "notes": ["The gradients are for atoms at rest. Vzz is the tensor's principal value of largest size. A coupling is the size of eQVzz/h, for the isotope's tabulated quadrupole moment Q (Stone, IAEA, INDC(NDS)-0833, 2021). A site's number counts its element's sites in the structure's order.", "Spin–orbit coupling is left out, which can move the gradients at and beside Pt. In our tests it moved some heavy elements' by next to nothing, and Bi's in Bi₂Se₃ by over half.", "We haven't compared a gradient at Pt with measurement, so the known error doesn't cover it."], "caution": "Some of these results are doubtful; see the notes after them.", "values": {"sites": {"Ca1": {"Vzz_1e21_V_per_m2": 3.0, "asymmetry": 0.0, "isotope": "43Ca", "quadrupole_coupling_size_MHz": 2.96, "highest_NQR_line_MHz": 0.635}, "Ca2": {"Vzz_1e21_V_per_m2": -0.52, "asymmetry": 0.49, "isotope": "43Ca", "quadrupole_coupling_size_MHz": 0.509, "highest_NQR_line_MHz": 0.106}, "Pd": {"Vzz_1e21_V_per_m2": -1.86, "asymmetry": 0.0, "isotope": "105Pd", "quadrupole_coupling_size_MHz": 29.6, "highest_NQR_line_MHz": 8.89}, "Pt": {"Vzz_1e21_V_per_m2": -19.6, "asymmetry": 0.07, "Vzz_axis": "at right angles to c (towards a neighbouring Pt)"}}}, "structure": {"cell": {"a": 7.643, "c": 14.126}, "sites": [["Ca", "4c", 0, 0, 0], ["Ca", "16l", 0.1715, 0.6715, 0.1394], ["Pd", "4a", 0, 0, 0.25], ["Pt", "8h", 0.3732, 0.8732, 0]], "relaxed_in": "r²SCAN", "starting_structure": "a calculated one from the Alexandria database"}, "ground_state": {"method": "r²SCAN", "program": "our DFT code", "energy_above_hull_meV_per_atom": 7, "magnetic_order": "none"}, "notes_on_the_results": {"notes": ["Among the atoms of Pt, Vzz lies along 2 different directions.", "By Löwdin's projections in our DFT code, Pt's d orbitals hold 9.22 electrons, and dxy + dx²−y² − (dxz + dyz)/2 − dz² is +0.03, with z along the axis of Vzz. These counts move charge from anions to cations, so they compare only between sites with like neighbours, and to about 0.03 electron. A positive imbalance makes Vzz more positive, but uneven p orbitals, which aren't counted, often outweigh it.", "The gradient at Pd and Pt is what is left of large parts that cancel. In our repeats of gradients over 0.3 × 10²¹ V/m² that passed our other checks, our DFT code's and VASP's sizes differed by over a quarter at 3 of 36 sites of Pd.", "At Ca1, Ca2 and Pd, a coarser mesh of k-points may change the gradient by up to a quarter, or by 0.04 × 10²¹ V/m² where it is small."]}, "run_times": {"this_property": ["Our DFT code, r²SCAN single point with electric field gradients (16 atoms, 432 k-points): 2.0 min on 4 vCPUs (Intel Xeon).", "Our DFT code, r²SCAN single point with electric field gradients on a coarser k-mesh as a check (16 atoms, 245 k-points): 1.8 min on 4 vCPUs (Intel Xeon).", "Our DFT code, r²SCAN single point (16 atoms, 245 k-points): 14 s on 16 vCPUs (AMD EPYC).", "Together these used 19 vCPU-minutes."]}}